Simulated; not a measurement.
{"formula": "Sr2NpMoO6", "space_group": "P2_1/c", "property": "effective masses", "method": {"name": "r²SCAN+U without spin–orbit coupling or phonons, as the bare bands' conductivity masses, averaged over each edge's carriers at 300 K", "program": "The DFT code and BoltzTraP2 26.3.1"}, "notes": ["A carrier's mass is the harmonic mean over directions.", "The distance to the next band is the least at one k-point, among the states within 0.1 eV of the edge.", "A density-of-states mass is that of one band with both spins which would hold as many carriers.", "The moments are held in their order, which a real crystal may have lost at 300 K. Another order, even of nearly the same energy, can halve or double a heavy mass.", "These masses can depend strongly on the U, and with the same U two codes differed by a quarter in one of our tests. Real carriers in such a crystal may hop as small polarons, which are left out.", "In reality an actinide's 5f bands are much changed by spin–orbit coupling and by correlation, which are left out, so the figures for any edge that is made of them are only a rough guide.", "Coordinates of k are in the reciprocal axes of the conventional cell.", "The remaining notes are on the crystal's structure and ground state.", "A partly filled 5f shell has several states in r²SCAN, and a calculation can end in one that is up to 0.1 eV per atom above the lowest, with another gap and another ranking of the magnetic orders.", "The ground state's moments on neptunium are the spins alone, without the orbital moments that spin–orbit coupling brings. The real moments on neptunium, and their order, may be quite different, or they may vanish.", "r²SCAN puts the filled 5f levels of neptunium too high and the empty ones too low, so the real gap may be much wider than r²SCAN's, as it was by 1.5 to 2 eV in our tests of three dioxides.", "With spin–orbit coupling a gap in r²SCAN+U is usually too narrow, so it needn't be nearer the real one than the gap without.", "r²SCAN+U can choose the wrong magnetic order, or give one to a crystal that really has none."], "caution": "Some of these results are doubtful; see the notes after them.", "values": {"electron_mass_mₑ": 12, "electron_masses_by_direction_mₑ": {"at 3° from the normal to the bc plane": 11, "at 3° from c": 11, "along b": 13}, "electron_density_of_states_mass_mₑ": 13, "effective_density_of_conduction_states_at_300_K_per_cm3": 1.2e+21, "conduction_bottom_at": "zone-boundary point k = (0.5, 0.5, −0.5)", "distance_to_the_next_conduction_band_of_its_spin_eV": 0.0, "distance_to_the_conduction_bottom_of_the_other_spin_eV": 0.47, "hole_mass_mₑ": 3.7, "hole_masses_by_direction_mₑ": {"at 12° from a": 3.1, "along b": 4.0, "at 12° from the normal to the ab plane": 4.1}, "hole_density_of_states_mass_mₑ": 2.1, "effective_density_of_valence_states_at_300_K_per_cm3": 7.4e+19, "valence_top_at": "zone-boundary point k = (0.5, 0, 0)", "distance_to_the_next_valence_band_of_its_spin_eV": 0.05, "distance_to_the_valence_top_of_the_other_spin_eV": 2.46}, "structure": {"cell": {"a": 5.825, "b": 5.921, "c": 10.103, "beta": 125.02}, "sites": [["Sr", "4e", 0.2597, 0.0395, 0.7504], ["Np", "2a", 0, 0, 0], ["Mo", "2d", 0.5, 0, 0.5], ["O", "4e", 0.1675, 0.0266, 0.2515], ["O", "4e", 0.2535, 0.7077, 0.0443], ["O", "4e", 0.3375, 0.211, 0.0442]], "relaxed_in": "r²SCAN+U (U = 2.7 eV on Mo)", "starting_structure": "a calculated one from the Alexandria database"}, "ground_state": {"method": "r²SCAN+U", "program": "dft", "energy_above_hull_meV_per_atom": 0, "magnetic_order": "ferromagnetic"}, "notes_on_the_results": {"notes": ["Two bands of one spin meet at the conduction bottom, to within 5 meV.", "HSE06 puts the valence top at zone-boundary point k = (0.5, 0.5, −0.5), so the holes' masses may differ from these."], "on_the_method": {"known_error": "We have no test on magnets or on bands as narrow as its electrons' and holes', whose masses depend strongly on the functional and the U, and whose real carriers often hop as small polarons."}}, "run_times": {"this_property": ["r²SCAN+U single point with band energies, 5 runs (20 atoms, 160 k-points, spin-polarised): from 70 s (bands at 63 k-points) to 2.9 min (bands at 320 k-points) on 16 vCPUs (Intel Xeon), summing to 11 min.", "BoltzTraP2, band interpolation and Boltzmann transport (20 atoms, 15 bands, 360 irreducible k-points): 6 s on 4 vCPUs (AMD EPYC).", "Together these used 2.8 vCPU-hours."]}}